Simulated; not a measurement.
{"formula": "FeTiO3", "space_group": "Cc", "property": "spontaneous polarisation and its reversal", "method": {"name": "r²SCAN+U (U = 2.5 eV on Fe and 1.4 eV on Ti), with a search for a non-polar structure from which the Berry phase could be followed, at 0 K", "program": "The DFT code, with our own scripts for that search", "known_error": "The error of these figures isn't known, since our tests against measurement counted no such run."}, "notes": ["Those differ slightly, which adds to the error of any difference between the runs, and can by itself fail a check.", "The remaining notes are on the crystal's structure and ground state.", "The measured crystal that matches it was made under high pressure, and may be only metastable at normal pressure.", "A real form can lie above another if it is made at high pressure or temperature. DFT can also misrank two forms, as r²SCAN puts rutile above anatase, and hcp Co above bcc.", "In our tests on oxides, the gap in r²SCAN with a U missed measured ones by 0.5 eV on average, and was about as often too wide as too narrow.", "r²SCAN+U can choose the wrong magnetic order, or give one to a crystal that really has none.", "With a U, an order of the d orbitals can distort a crystal far more than it really does."], "caution": "Some of these results are doubtful; see the notes after them.", "structure": {"cell": {"a": 8.855, "b": 5.16, "c": 5.444, "beta": 122.16}, "sites": [["Fe", "4a", 0, 0.2461, 0], ["Ti", "4a", 0.2087, 0.2448, 0.6403], ["O", "4a", 0.1236, 0.4367, 0.833], ["O", "4a", 0.2498, 0.0687, 0.3311], ["O", "4a", 0.4432, 0.3692, 0.8179]], "relaxed_in": "r²SCAN+U (U = 2.5 eV on Fe and 1.4 eV on Ti)", "starting_structure": "a measured one from the Crystallography Open Database"}, "values": {"spontaneous_polarisation_μC_per_cm2": null, "switching_barrier_upper_bound_meV_per_atom": null, "polar_well_depth_upper_bound_meV_per_atom": null, "ideal_switching_field_upper_bound_MV_per_cm": null}, "ground_state": {"method": "r²SCAN+U", "program": "dft", "energy_above_hull_meV_per_atom": 25, "magnetic_order": "antiferromagnetic"}, "notes_on_the_results": {"notes": ["No polarisation or barrier is given. The reference is a non-polar structure halfway to the reversed crystal, but a point on the way to it couldn't be calculated. Each atom is taken straight to a nearby place of its kind in the reversed copy, so routes on which a group turns far, and most on which layers slide, aren't tried.", "Relaxed with its symmetry held, the reference has space group Imma, and came out 53.2 meV per atom above the crystal.", "With its own axes and origin, it has a = 5.453 Å, b = 7.434 Å and c = 5.088 Å, with Fe at 4e (0, 0.25, 0.4689), Ti at 4a (0, 0, 0), O at 4e (0, 0.25, 0.8537) and O at 8g (0.25, 0.0752, 0.25).", "The calculations for this reference didn't settle, so no depth is given for the polar well.", "With a U this crystal's electrons have several states, which weren't searched again in the reference. That could therefore lie lower, so its energy, the well's depth and the field aren't given as values. Where a reference slides back into the crystal, it is relaxed again from a symmetric filling of the orbitals, which can leave it tens of meV per atom too high.", "The remaining notes are on the crystal's structure and ground state.", "The crystal's relaxation began in space group R3c with 10 atoms in the primitive cell, and didn't keep that symmetry.", "The crystal lies 25 meV per atom above another structure of this formula, one from the Materials Project in space group P-1."]}, "run_times": {"this_property": ["r²SCAN+U relaxation, 6 runs (10 atoms, spin-polarised): from 35 s (96 k-points, 21 steps) to 3.1 min (392 k-points, 7 steps) on 16 vCPUs (AMD EPYC), summing to 7.2 min.", "r²SCAN+U single point (10 atoms, 384 k-points, spin-polarised): 2.8 min on 16 vCPUs (AMD EPYC).", "r²SCAN+U relaxation, 3 runs (10 atoms, spin-polarised): from 34 s (4×4×4 k-mesh, 3 steps) to 2.1 min (294 k-points, 2 steps) on 16 vCPUs (AMD EPYC), summing to 3.7 min.", "r²SCAN+U single point with band energies, 2 runs (10 atoms, 384 k-points, spin-polarised): 3.9 min (bands at 35 k-points) and 4.3 min (bands at 260 k-points) on 16 vCPUs (AMD EPYC).", "r²SCAN+U single point with Berry-phase polarisation, with its SCF unconverged (10 atoms, 7×7×7 k-mesh, spin-polarised): 12 min on 4 vCPUs (AMD EPYC).", "r²SCAN+U single point with Berry-phase polarisation, with its SCF unconverged, 4 runs (10 atoms, 7×7×7 k-mesh, spin-polarised): 3.4 to 7.9 min each on 16 vCPUs (AMD EPYC), summing to 19 min.", "r²SCAN+U single point with Berry-phase polarisation (10 atoms, 7×7×7 k-mesh, spin-polarised): 7.8 min on 16 vCPUs (AMD EPYC).", "Together these used 14 vCPU-hours."]}}